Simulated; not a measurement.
{"formula": "Dy6FeTe2", "space_group": "P-62m", "property": "optical response and colour of a metal", "method": {"name": "r²SCAN+rVV10", "program": "our DFT code", "known_error": "In our tests on 21 metals, its reflectance near 633 nm missed the measured one by 4 percentage points in the median, but by 19 to 28 in copper, TiN and AuAl₂, and in an earlier test by 38 in VN."}, "notes": ["The spectrum is that of independent particles, without local fields or spin–orbit coupling. The free electrons' damping isn't calculated, but taken as 0.1 eV. The transitions between bands are smeared by 0.1 eV, and their lifetimes, which would smooth peaks and dips, are left out.", "A reflectance is a flat surface's at normal incidence, and the colour is that of its mirror reflection in daylight. They and ε are means over polarisations. The film is free-standing and has that mean ε, and the sunlight is AM1.5G. The sphere is far smaller than the wavelength, and a value for a range is a mean over photon energy.", "These are the figures of the magnetic order that is given, and can change much with that order. The plasma energy and colour can be far off if the moments are false. The 4f electrons of Dy are held in the core, so every transition from or to them is missing.", "The lowest plasmon is taken as the first energy at which ε₁ rises through zero with an ε₂ under 2, or under 5 if that zero is sharp. The strongest peak of energy loss can lie far higher. Over 8 eV ε₁ often grazes zero, so the plasmon can be many eV wide, and another zero could have counted. Its energy hasn't been tested against measurement.", "The remaining notes are on the crystal's structure and ground state.", "Dy is calculated as trivalent, with its 4f electrons held in the core, so their moment and levels are left out. Its PAW file is pslibrary's, regenerated with an added f projector that was set by agreement with VASP.", "The ground state's values with spin–orbit coupling are our DFT code's without it, plus the changes that VASP finds in r²SCAN, since our DFT code can't add it with our PAW files that hold 4f electrons in the core.", "r²SCAN+rVV10 can give a metal moments that are too large, or that the real one lacks, and can choose the wrong order."], "structure": {"cell": {"a": 8.253, "c": 3.996}, "sites": [["Dy", "3f", 0.4004, 0, 0], ["Dy", "3g", 0.7622, 0, 0.5], ["Fe", "1a", 0, 0, 0], ["Te", "2d", "1/3", "2/3", 0.5]], "relaxed_in": "r²SCAN+rVV10", "starting_structure": "a measured one from the Crystallography Open Database"}, "values": {"unscreened_plasma_energy_of_free_electrons_eV": 1.64, "least_unscreened_plasma_energy_over_polarisations_eV": 1.24, "polarisation_of_plasmon_and_onset": "along c", "lowest_plasmon_eV": 14.72, "interband_onset_eV": null, "reflectance_percent": {"450 nm": 39, "550 nm": 50, "633 nm": 46, "650 nm": 47}, "permittivity_at_633_nm": {"ε1": 1.7, "ε2": 14}, "interband_ε2": {"0.5 eV": 71, "0.75 eV": 42, "1 eV": 32, "1.25 eV": 24, "1.5 eV": 22, "2 eV": 15, "3 eV": 10, "5 eV": 7.5}, "colour_CIELAB": {"L*": 75, "a*": -5, "b*": 9, "C*": 10}, "sunlight_absorbed_by_an_opaque_piece_percent": 48, "daylight_through_a_10_nm_film_percent": 30, "width_of_hyperbolic_range_eV": 0.0, "absorption_of_a_small_sphere_in_water_um2_per_um3": {"400 to 700 nm": 20, "700 to 1350 nm": 6.2}, "mean_interband_ε2_from_800_to_2500_nm": 36}, "ground_state": {"method": "r²SCAN+rVV10", "program": "our DFT code", "energy_above_hull_meV_per_atom": 3, "magnetic_order_without_4f_moments": "ferromagnetic"}, "notes_on_the_results": {"notes": ["The free electrons' plasma energy is 1.64 eV (1.2 across c and 2.2 along c). The plasmon is given for light polarised along c, where the crystal conducts best. That polarisation's ε₁ first rises through zero at 0.31 eV, but with an ε₂ of 72 that is too damped to count as a plasmon. The lowest zero that is sharp, or has little loss, is the plasmon at 14.72 eV.", "For light polarised along c, the ε₂ of the transitions between bands is already over 1 at 0.3 eV, the lowest energy that is looked at, so no onset is given. A clear window, in which it stays under 1 just above the plasmon, is looked for only where the plasmon lies under 5 eV.", "At 633 nm, by axis, ε is 2.7 + 15i across c and −0.31 + 13i along c.", "The absorption of a small sphere of it in water has no strong, clear peak between 0.5 and 5 eV, but rises to 59 μm² per μm³ by 5 eV. The sphere's plasmon needs ε₁ near −3.5 and a small ε₂.", "From 4.50 eV to 5.08 eV, ε₁ is negative for one polarisation and positive for another, and that is the widest of several such stretches. But to count as hyperbolic it has to be larger in size than ε₂ in both, and no such range is 0.05 eV wide. Within that stretch it comes nearest at 4.76 eV, where ε is −0.64 + 7.6i across c and 1.2 + 8.3i along c.", "The remaining notes are on the crystal's structure and ground state.", "Its lanthanide's own metal may have a lower magnetic order or stacking than we have counted, which could raise the energy above the hull slightly."]}, "run_times": {"this_property": ["Our DFT code, r²SCAN+rVV10 single point with independent-particle optics (9 atoms, 468 k-points, 100 empty bands, spin-polarised): 21 min on 16 vCPUs (AMD EPYC)."]}}